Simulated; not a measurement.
{"formula": "Cs2SrCd2S4", "space_group": "C2/m", "property": "effective masses", "method": {"name": "r²SCAN+rVV10 without spin–orbit coupling or phonons, as the bare bands' conductivity masses, averaged over each edge's carriers at 300 K", "program": "The DFT code and BoltzTraP2 26.3.1", "known_error": "In our tests against HSE06 with spin–orbit coupling, r²SCAN's mean masses were 8% off for the electrons of 12 semiconductors and 13% off for the holes of nine, which were mostly too light."}, "notes": ["A carrier's mass is the harmonic mean over directions.", "The distance to the next band is the least at one k-point, among the states within 0.1 eV of the edge.", "The remaining notes are on the crystal's structure and ground state.", "The gap in r²SCAN+rVV10 is typically 20 to 30% too narrow, by our tests."], "structure": {"cell": {"a": 16.247, "b": 4.286, "c": 8.155, "beta": 108.84}, "sites": [["Cs", "4i", 0.1272, 0, 0.5424], ["Sr", "2a", 0, 0, 0], ["Cd", "4i", 0.3302, 0, 0.0255], ["S", "4i", 0.2043, 0, 0.1656], ["S", "4i", 0.4788, 0, 0.2352]], "relaxed_in": "r²SCAN+rVV10", "starting_structure": "a calculated one from the Alexandria database"}, "values": {"electron_mass_mₑ": 0.32, "electron_masses_by_direction_mₑ": {"along b": 0.28, "at 6° from a": 0.31, "at 6° from the normal to the ab plane": 0.4}, "electron_density_of_states_mass_mₑ": 0.32, "effective_density_of_conduction_states_at_300_K_per_cm3": 4.4e+18, "conduction_bottom_at": "Γ", "distance_to_the_next_conduction_band_eV": 0.86, "hole_mass_mₑ": 1.5, "hole_masses_by_direction_mₑ": {"at 6° from c": 0.74, "along b": 2.5, "at 6° from the normal to the bc plane": 4.4}, "hole_density_of_states_mass_mₑ": 2.8, "effective_density_of_valence_states_at_300_K_per_cm3": 1.2e+20, "valence_top_at": "Γ", "distance_to_the_next_valence_band_eV": 0.0}, "ground_state": {"method": "r²SCAN+rVV10", "program": "dft", "energy_above_hull_meV_per_atom": 5, "magnetic_order": "none"}, "run_times": {"this_property": ["r²SCAN+rVV10 single point with band energies, 6 runs (9 atoms, 36 k-points): from 6 s (bands at 254 k-points) to 14 s (bands at 320 k-points) on 16 vCPUs, summing to 58 s.", "BoltzTraP2, band interpolation and Boltzmann transport (9 atoms, 4 bands, 701 irreducible k-points): 28 s on 4 vCPUs (AMD EPYC).", "Together these used 17 vCPU-minutes."]}}